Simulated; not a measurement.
{"series": "Ta(Cp)* → Ta* + (Cp)* (Cp is cyclopentadienyl, C5H5), on the clean faces of conductors", "what_changes": "the face", "about": "These values are gathered from the members' own records, and the series may have further members that aren't given here. A pair of members is compared in the methods that have both. The methods disagree on it if two put it in opposite orders, each by more than any stated margin, and it's otherwise too close to tell if one is within that margin. Signs are counted likewise. A percentage is null where the mean size is within the margin. Agreement between methods doesn't show that they're right.", "quantities": [{"quantity": "the reaction's energy, in eV", "methods_and_checks": ["Plane-wave PAW DFT. rev-vdW-DF2 made the structures and vibrations, from starts that learned potentials proposed, and r²SCAN+rVV10, optB88-vdW and RPBE are single points on those structures. optB88-vdW is close kin to rev-vdW-DF2, so their agreement shows little, and RPBE has no dispersion, so it binds large fragments too weakly. A star marks what is adsorbed. Each fragment is alone in its cell on a clean face, where a film that grows is crowded and rough. Energies are electronic, with no zero-point energy unless they say so. Against 9 binding energies of H, O and small molecules on Ru, Rh and Ir, derived from measurements, the mean absolute error was 0.33 eV (29% of the mean size) in rev-vdW-DF2, 0.49 (43%) in r²SCAN+rVV10, 0.33 (29%) in optB88-vdW and 0.29 (25%) in RPBE. In rev-vdW-DF2, all of them were too strong. RPBE's error is mostly that of NH₃ and two alkanes, which it binds too weakly or not at all. In rev-vdW-DF2, 7 differences between them of over 0.2 eV (0.61 on average) were 25% off, and 100% had the right sign. So rev-vdW-DF2 missed our pass mark (0.2 eV and 25%, with differences under 50% off and 85% right in sign). Trends between faces are barely tested. No measured case had a halogen, a precursor or a large ligand, or was on Mo or a compound. In all 26 whole reactions that were checked against tabulated enthalpies (of metal halides, carbonyls and RuO₄), all four methods put the way from the gaseous precursor to the film too far uphill, by a mean 1.6 to 1.9 eV a molecule (47% to 57% of the mean size). Their spread doesn't show this error, and how it's shared among the steps is unknown."], "members": [{"member": "Al₃Ta(110)", "rev-vdW-DF2": 2.09, "r²SCAN+rVV10": 2.49, "optB88-vdW": 2.02, "RPBE": 2.18}, {"member": "TaSi₂(10-12)", "rev-vdW-DF2": 2.52, "r²SCAN+rVV10": 2.64, "optB88-vdW": 2.5, "RPBE": 2.67}, {"member": "ε-TaN(10-11)", "rev-vdW-DF2": 1.32, "r²SCAN+rVV10": 1.36, "optB88-vdW": 1.34, "RPBE": 1.94}], "agreement": {"margin": 0.05, "all methods but RPBE": {"on_each_member's_sign": {"agree": 3, "disagree": 0}, "on_each_pair's_order": {"agree": 3, "disagree": 0}}, "all methods": {"on_each_member's_sign": {"agree": 3, "disagree": 0}, "on_each_pair's_order": {"agree": 3, "disagree": 0}}, "r²SCAN+rVV10 against rev-vdW-DF2": {"on_each_member's_sign": {"agree": 3, "disagree": 0}, "on_each_pair's_order": {"agree": 3, "disagree": 0}, "mean_difference": 0.187, "mean_absolute_difference_as_percent_of_the_mean_size": 9.4, "mean_absolute_difference_in_changes_between_members_as_percent_of_their_mean_size": 30.0}, "optB88-vdW against rev-vdW-DF2": {"on_each_member's_sign": {"agree": 3, "disagree": 0}, "on_each_pair's_order": {"agree": 3, "disagree": 0}, "mean_difference": -0.0233, "mean_absolute_difference_as_percent_of_the_mean_size": 1.9, "mean_absolute_difference_in_changes_between_members_as_percent_of_their_mean_size": 7.5}, "RPBE against rev-vdW-DF2": {"on_each_member's_sign": {"agree": 3, "disagree": 0}, "on_each_pair's_order": {"agree": 3, "disagree": 0}, "mean_difference": 0.287, "mean_absolute_difference_as_percent_of_the_mean_size": 14.5, "mean_absolute_difference_in_changes_between_members_as_percent_of_their_mean_size": 44.2}}}, {"quantity": "the barrier, as the rise from the reactants to the highest of them, the top and the products, in eV", "methods_and_checks": ["Plane-wave PAW DFT. rev-vdW-DF2 made the structures and vibrations, from starts that learned potentials proposed, and r²SCAN+rVV10, optB88-vdW and RPBE are single points on those structures. optB88-vdW is close kin to rev-vdW-DF2, so their agreement shows little, and RPBE has no dispersion, so it binds large fragments too weakly. A star marks what is adsorbed. Each fragment is alone in its cell on a clean face, where a film that grows is crowded and rough. Energies are electronic, with no zero-point energy unless they say so. Against 15 barriers of small molecules on Ru, Rh, Ir and NiAl, derived from measurements (three are those of functionals that match molecular beams, one of them RPBE), the mean absolute error was 0.41 eV (46% of the mean size) in rev-vdW-DF2, 0.50 (55%) in r²SCAN+rVV10, 0.35 (39%) in optB88-vdW and 0.16 (18%) in RPBE. On average rev-vdW-DF2 put the 7 from the gas 0.56 eV (77%) too low, the 5 splittings on the surface 0.29 eV (31%) too low and the 3 recombinations 0.28 eV (22%) too high. In rev-vdW-DF2, 29 differences between them of over 0.2 eV (0.87 on average) were 58% off, and 86% had the right sign. So rev-vdW-DF2 missed our pass mark (0.2 eV and 25%, with differences under 50% off and 85% right in sign). RPBE met it. Trends between faces are barely tested. No measured case had a halogen, a precursor or a large ligand, or was on Mo or a silicide. In all 26 whole reactions that were checked against tabulated enthalpies (of metal halides, carbonyls and RuO₄), all four methods put the way from the gaseous precursor to the film too far uphill, by a mean 1.6 to 1.9 eV a molecule (47% to 57% of the mean size). Their spread doesn't show this error, and how it's shared among the steps is unknown."], "members": [{"member": "Al₃Ta(110)", "rev-vdW-DF2": 2.62, "r²SCAN+rVV10": 3.02, "optB88-vdW": 2.51, "RPBE": 2.71}, {"member": "TaSi₂(10-12)", "note": "The reactants are still whole on both sides of this saddle, so it only changes how they're bound. On a rigid slab the saddle has no imaginary mode, so its lowest one is left out of the rates.", "rev-vdW-DF2": 2.52, "r²SCAN+rVV10": 2.64, "optB88-vdW": 2.5, "RPBE": 2.67}, {"member": "ε-TaN(10-11)", "note": "On a rigid slab the saddle has no imaginary mode, so its lowest one is left out of the rates.", "rev-vdW-DF2": 3.01, "r²SCAN+rVV10": 3.12, "optB88-vdW": 3.02, "RPBE": 3.67}], "agreement": {"margin": 0.05, "all methods but RPBE": {"on_each_member's_sign": {"agree": 3, "disagree": 0}, "on_each_pair's_order": {"agree": 2, "disagree": 0, "too_close_to_tell": 1}}, "all methods": {"on_each_member's_sign": {"agree": 3, "disagree": 0}, "on_each_pair's_order": {"agree": 2, "disagree": 0, "too_close_to_tell": 1}}, "r²SCAN+rVV10 against rev-vdW-DF2": {"on_each_member's_sign": {"agree": 3, "disagree": 0}, "on_each_pair's_order": {"agree": 3, "disagree": 0}, "mean_difference": 0.21, "mean_absolute_difference_as_percent_of_the_mean_size": 7.7, "mean_absolute_difference_in_changes_between_members_as_percent_of_their_mean_size": 59.2}, "optB88-vdW against rev-vdW-DF2": {"on_each_member's_sign": {"agree": 3, "disagree": 0}, "on_each_pair's_order": {"agree": 2, "disagree": 0, "too_close_to_tell": 1}, "mean_difference": -0.04, "mean_absolute_difference_as_percent_of_the_mean_size": 1.7, "mean_absolute_difference_in_changes_between_members_as_percent_of_their_mean_size": 24.5}, "RPBE against rev-vdW-DF2": {"on_each_member's_sign": {"agree": 3, "disagree": 0}, "on_each_pair's_order": {"agree": 2, "disagree": 0, "too_close_to_tell": 1}, "mean_difference": 0.3, "mean_absolute_difference_as_percent_of_the_mean_size": 11.0, "mean_absolute_difference_in_changes_between_members_as_percent_of_their_mean_size": 116.3}}}]}